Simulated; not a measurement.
{"formula": "RbCeGeS4", "space_group": "P2_1/m", "property": "refractive index and optical absorption", "method": {"name": "r²SCAN+rVV10 by independent particles, moved to HSE06's gap, without excitons, local fields, phonons or spin–orbit coupling", "program": "dft", "known_error": "We have no test on magnets, and in our tests on 54 other crystals with direct gaps over 1.2 eV, it missed the refractive index measured below the gap by 3% on average."}, "notes": ["Spin–orbit coupling, which is left out, splits a partly filled f shell, and may change the gap and this spectrum markedly.", "The onsets share the error of HSE06's gap. We have no test on such magnets, and in our tests on 44 magnetic insulators of 3d metals HSE06 missed the measured gap by 0.7 eV on average.", "The remaining notes are on the crystal's structure and ground state.", "r²SCAN leaves the 4f electron of trivalent Ce at the Fermi level, which can make an insulator a metal. A partly filled 4f shell has several states in r²SCAN, and a calculation can end in one that is up to 0.1 eV per atom above the lowest.", "r²SCAN+rVV10 can choose the wrong magnetic order, or give one to a crystal that really has none."], "caution": "Some of these results are doubtful; see the notes after them.", "values": {"refractive_index_at_long_wavelengths": 2.04, "electronic_permittivity": 4.17, "refractive_index_at_589_nm": 2.09, "refractive_index_at_589_nm_by_polarisation": {"at 28° from c": 2.05, "along b": 2.09, "at 10° from a": 2.13}, "birefringence_at_long_wavelengths": 0.072, "birefringence_at_589_nm": 0.082, "abbe_number": 30, "onset_of_direct_absorption_at_1_per_μm_eV": 3.38, "onset_above_band_gap_eV": 0.18, "onset_of_direct_absorption_at_10_per_μm_eV": 5.42, "direct_absorption_at_589_nm_per_μm": 0, "efficiency_of_an_ideal_solar_cell_0.5_μm_thick_by_direct_absorption_percent": 0.6}, "structure": {"cell": {"a": 6.606, "b": 6.65, "c": 8.956, "beta": 108.07}, "sites": [["Rb", "2e", 0.234, 0.25, 0.4368], ["Ce", "2e", 0.2637, 0.25, 0.9465], ["Ge", "2e", 0.7122, 0.25, 0.8193], ["S", "2e", 0.9101, 0.25, 0.0699], ["S", "2e", 0.9092, 0.25, 0.663], ["S", "4f", 0.4915, 0.5077, 0.7829]], "relaxed_in": "r²SCAN+rVV10", "starting_structure": "a calculated one from the Alexandria database"}, "ground_state": {"method": "r²SCAN+rVV10", "program": "dft", "energy_above_hull_meV_per_atom": 0, "magnetic_order": "antiferromagnetic"}, "notes_on_the_results": {"notes": ["Every transition is moved up by 2.37 eV, which makes the least direct gap 3.38 eV, as in HSE06. The band gap in HSE06 is 3.19 eV, and without phonons nothing is absorbed between the two.", "The transition across r²SCAN+rVV10's least direct gap is forbidden or nearly so: its Kane energy 2|p|²/m is under 0.01 eV. The first transition at that point whose mean Kane energy is 1 eV or more lies 2.76 eV higher.", "Some polarisation reaches 1 per μm at 3.38 eV, and each has done so by 4.19 eV. But they don't all reach it at once until 4.68 eV.", "Up to 10 eV, the mean ε₂, smoothed by 0.1 eV, has a peak of 8.7 at 8.8 eV.", "Sunlight (AM1.5G) offers 1.1 mA/cm² above the band gap of 3.19 eV, of which a film 500 nm thick on a mirror, with no reflection at its front, absorbs 0.2 by direct transitions. With only the radiative loss of a perfect absorber with that gap, a film's efficiency would be 0.6%. That is as uncertain as the absorption near the edge.", "The shift exceeds the gap that it corrects, so the strength of the absorption near the edge is uncertain. Where that absorption is strong, the index is uncertain too, even at long wavelengths. In a magnet one shift for all transitions is crude, and those within an ion's own shell, which colour many such crystals, are missing. r²SCAN+rVV10 misplaces the f levels of Ce, so the transitions from or to them are unreliable.", "The remaining notes are on the crystal's structure and ground state.", "Beside the open 4f shell of trivalent Ce, the gap in r²SCAN+rVV10 usually opens at the 4f levels, and one of this size was typically a third of HSE06's in our tests."]}, "run_times": {"this_property": ["HSE06 single point with band energies (28 atoms, 12 k-points, bands at 4 k-points, spin-polarised): 70 min on 32 vCPUs (Intel Xeon).", "r²SCAN+rVV10 single point with independent-particle optics, with its SCF unconverged, 2 runs (28 atoms, 48 k-points, 182 empty bands, spin-polarised): 12 to 13 min each on 16 vCPUs (Intel Xeon).", "r²SCAN+rVV10 single point with independent-particle optics, 2 runs (28 atoms, 48 k-points, spin-polarised): 19 min (1 k-point for the optics, 91 empty bands) and 1.9 h (182 empty bands, k·p interpolation between the k-points) on 16 vCPUs (Intel Xeon).", "Together these used 79 vCPU-hours."]}}